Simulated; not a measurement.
{"formula": "Tl3Fe2PaO6", "space_group": "P-3m1", "property": "effective masses", "method": {"name": "r²SCAN+U without spin–orbit coupling or phonons, as the bare bands' conductivity masses, averaged over each edge's carriers at 300 K", "program": "The DFT code and BoltzTraP2 26.3.1"}, "notes": ["A carrier's mass is the harmonic mean over directions.", "The distance to the next band is the least at one k-point, among the states within 0.1 eV of the edge.", "The masses are averaged over magnetic domains.", "The moments are held in their order, which a real crystal may have lost at 300 K. Another order, even of nearly the same energy, can halve or double a heavy mass.", "These masses can depend strongly on the U, and with the same U two codes differed by a quarter in one of our tests. Real carriers in such a crystal may hop as small polarons, which are left out.", "In reality an actinide's 5f bands are much changed by spin–orbit coupling and by correlation, which are left out, so the figures for any edge that is made of them are only a rough guide.", "The remaining notes are on the crystal's structure and ground state.", "Few compounds of Pa have been made, so a missing competing phase is likelier than usual.", "In our tests on oxides, the gap in r²SCAN with a U missed measured ones by 0.5 eV on average, and was about as often too wide as too narrow.", "With spin–orbit coupling a gap in r²SCAN+U is usually too narrow, so it needn't be nearer the real one than the gap without.", "r²SCAN+U can choose the wrong magnetic order, or give one to a crystal that really has none."], "caution": "Some of these results are doubtful; see the notes after them.", "structure": {"cell": {"a": 6.202, "c": 7.204}, "sites": [["Tl", "1a", 0, 0, 0], ["Tl", "2d", "1/3", "2/3", 0.2581], ["Fe", "2d", "1/3", "2/3", 0.6821], ["Pa", "1b", 0, 0, 0.5], ["O", "6i", 0.1605, 0.8395, 0.6848]], "relaxed_in": "r²SCAN+U (U = 2.5 eV on Fe)", "starting_structure": "a calculated one from the Alexandria database"}, "values": {"electron_mass_mₑ": 1.1, "electron_masses_by_direction_mₑ": {"in the ab plane": 1.2, "along c": 1.0}, "electron_density_of_states_mass_mₑ": 1.7, "effective_density_of_conduction_states_at_300_K_per_cm3": 5.7e+19, "distance_to_the_next_conduction_band_of_its_spin_eV": 0.18, "hole_mass_mₑ": 10, "hole_masses_by_direction_mₑ": {"in the ab plane": 17, "along c": 5.9}, "hole_density_of_states_mass_mₑ": 10, "effective_density_of_valence_states_at_300_K_per_cm3": 8.5e+20, "distance_to_the_next_valence_band_of_its_spin_eV": 0.0}, "ground_state": {"method": "r²SCAN+U", "program": "dft", "energy_above_hull_meV_per_atom": 131, "magnetic_order": "antiferromagnetic"}, "notes_on_the_results": {"notes": ["The magnetic cell is twice as large as the crystal's primitive cell. That folds the bands, so the next band can be the same one, brought from another wavevector."], "on_the_method": {"known_error": "We have no test on magnets or on bands as narrow as its holes', whose masses depend strongly on the functional and the U, and whose real carriers often hop as small polarons."}}, "run_times": {"this_property": ["r²SCAN+U single point with band energies, 6 runs (24 atoms, 108 k-points, spin-polarised): from 49 s (bands at 2 k-points) to 5.4 min (bands at 320 k-points) on 16 vCPUs (Intel Xeon), summing to 18 min.", "BoltzTraP2, band interpolation and Boltzmann transport (24 atoms, 18 bands, 528 irreducible k-points): 15 s on 4 vCPUs (AMD EPYC).", "Together these used 4.9 vCPU-hours."]}}